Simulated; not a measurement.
{"formula": "Sc2RuGe", "space_group": "P4/mmm", "property": "Mössbauer parameters", "of": {"nucleus": "99Ru"}, "method": {"name": "r²SCAN", "program": "dft", "known_error": "In our tests its isomer shifts missed 11 measured ones by 0.06 mm/s on average, of a range of 1.9."}, "notes": ["The parameters are for atoms at rest. Velocities are for the γ ray of 89.4 keV. The coupling is eQVzz, for the excited level's tabulated quadrupole moment Q of +231 mb (Stone, IAEA, INDC(NDS)-0833, 2021).", "The isomer shift is against Ru metal, from the density at the nucleus by a straight line that is fitted to the measured shifts of 11 sites. Four of those are complex ions, which we calculated in salts of our own choice. We haven't compared this nucleus's calculated couplings with measured ones."], "structure": {"cell": {"a": 3.321, "c": 6.325}, "sites": [["Sc", "2g", 0, 0, 0.2377], ["Ru", "1c", 0.5, 0.5, 0], ["Ge", "1d", 0.5, 0.5, 0.5]], "relaxed_in": "r²SCAN", "starting_structure": "a calculated one from the Alexandria database"}, "values": {"sites": {"Ru": {"isomer_shift_mm_per_s": -0.13, "quadrupole_coupling_mm_per_s": 0.49, "Vzz_1e21_V_per_m2": 6.33, "asymmetry": 0, "Vzz_axis": "along c"}}}, "ground_state": {"method": "r²SCAN", "program": "dft", "energy_above_hull_meV_per_atom": 88, "magnetic_order": "none"}, "notes_on_the_results": {"notes": ["By Löwdin's projections, Ru's d orbitals hold 7.50 electrons, and dxy + dx²−y² − (dxz + dyz)/2 − dz² is 0.00, with z along the axis of Vzz. These counts move charge from anions to cations, so they compare only between sites with like neighbours, and to about 0.03 electron. A positive imbalance makes Vzz more positive, but uneven p orbitals, which aren't counted, often outweigh it."]}, "run_times": {"this_property": ["r²SCAN single point with electric field gradients (4 atoms, 13,824 k-points): 14 s on 16 vCPUs (AMD EPYC).", "r²SCAN single point with electric field gradients (4 atoms, 5,776 k-points): 25 s on 4 vCPUs (AMD EPYC).", "r²SCAN single point (4 atoms, 3,072 k-points): 22 s on 4 vCPUs (AMD EPYC).", "Together these used 6.9 vCPU-minutes."]}}